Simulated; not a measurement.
{"formula": "Ag2ZnSnTe4", "space_group": "I-4", "property": "point defect", "of": {"defect": "Sm on Ag's site", "site": ["Ag", "2c", 0, 0.5, 0.25]}, "method": {"name": "HSE06 supercell at one k-point, with the atoms held where r²SCAN+rVV10 left them after a search in PBEsol, and corrected for its size, with the 4f electrons of Sm held in the core, as many as Sm³⁺ has", "program": "VASP 6.6.1, with our DFT code for the band gap and the permittivities, and pydefect 0.10.1 for the correction", "known_error": "This sort of defect wasn't checked systematically, but donors' levels deeper than 0.1 eV were 0.3 eV from measured ones on average, and anion vacancies' 0.5 eV; any level at which the 4f shell of Sm gains or loses an electron is missing, and so is any charge that needs one."}, "notes": ["Charges from +2 to 0 were calculated, in a supercell of 48 atoms whose images lie 11.8 Å apart. There, at one mean-value k-point, away from Γ, VASP relaxed 13 defect structures with PBEsol, and then, with r²SCAN+rVV10, the best at each charge that the defect held. A relaxation stops, often at its first step in the second functional, once it is predicted to gain under 4 meV more in the first or 8 meV in the second, and that gain is counted. One that runs out of steps may have up to 50 meV left. The size correction (after Kumagai and Oba) uses a static permittivity of 11.2 to 11.9 by axis, from our DFT code's perturbation theory with r²SCAN. That functional gives this crystal a direct gap of only 0.45 eV, so the permittivity is a rough one, from a coarse k-mesh that avoids the points of high symmetry. Of two sites it is on the one that is lowest at a charge of +2, by 0.07 eV in PBEsol. Its other charges were started only there, and on another site its levels may differ.", "Only the nearest neighbours are listed, so longer bonds may be left out.", "The remaining notes are on the crystal's structure and ground state.", "The ground state's two gaps alone don't show whether spin–orbit coupling has inverted the bands.", "r²SCAN+rVV10 puts Cu's and Ag's filled d levels too high, so such a compound's gap is typically 0.6 to 1.1 eV too narrow, and can close.", "With spin–orbit coupling a gap in r²SCAN+rVV10 is usually too narrow, unless the bands are inverted, so it needn't be nearer the real one than the gap without."], "caution": "Some of these results are doubtful; see the notes after them.", "structure": {"cell": {"a": 6.388, "c": 12.38}, "sites": [["Ag", "2a", 0, 0, 0], ["Ag", "2c", 0, 0.5, 0.25], ["Zn", "2b", 0, 0, 0.5], ["Sn", "2d", 0, 0.5, 0.75], ["Te", "8g", 0.241, 0.2419, 0.3806]], "relaxed_in": "r²SCAN+rVV10", "starting_structure": "a calculated one, made by putting other elements into a structure from the Materials Project or the Crystallography Open Database and relaxing it with the learned potential PET-OMat"}, "values": {"host_band_gap_eV": 0.88, "stable_charges": [2, 1, 0], "further_charges_may_be_stable": true, "transition_levels": [{"charges": "+2/+1", "above_valence_band_eV": null, "below_conduction_band_eV": null}, {"charges": "+1/0", "above_valence_band_eV": null, "below_conduction_band_eV": null}]}, "ground_state": {"method": "r²SCAN+rVV10", "program": "our DFT code", "energy_above_hull_meV_per_atom": 18, "magnetic_order": "none"}, "notes_on_the_results": {"notes": ["VASP then ran HSE06 on three of the defect's structures and on the perfect cell, with the atoms held. Those are the states that were stable in r²SCAN or might become so, and the hybrid hasn't tested any other charge. The valence-band top is the perfect cell's highest level, moved by r²SCAN's step from its k-point to the true top, and the gap of 0.9 eV is HSE06's by our DFT code. These values leave out spin–orbit coupling, which narrows the ground state's gap by 0.18 eV.", "A carrier is widely spread in the hybrid. In so small a cell its exchange with itself and the size correction then make its level too deep, so that isn't settled.", "As the Fermi level rises through the gap, the defect's charge goes from +2 to +1, then 0. (+2/+1) isn't settled, and came out 0.70 eV above the valence-band top and 0.18 eV below the conduction-band bottom. (+1/0) isn't settled, and came out 0.73 eV above the valence-band top and 0.15 eV below the conduction-band bottom. No negative state was found to be stable in the gap.", "Counting from the valence-band top, the study from r²SCAN+rVV10's energies, in the same gap, has (+2/0) at 0.56 eV.", "At a charge of +2, it has 4 Te at 2.97 to 3.00 Å, where Ag had 4 Te at 2.78 Å. At a charge of +1, with one unpaired electron and 48% of the atoms' spin on one Sm and two Sn, it has 4 Te at 2.97 Å, where Ag had 4 Te at 2.78 Å. At a charge of 0, it has 4 Te at 2.92 to 2.99 Å and 1 Ag at 3.46 Å, where Ag had 4 Te at 2.78 Å, and lies 0.9 Å off the site, and 2 Te atoms have moved 0.6 to 0.7 Å off their sites.", "At a charge of +1 a carrier has a wide orbital, which in so small a cell gains up to 0.09 eV too much by exchange with itself, so it may be bound that much less.", "The 4f electrons of Sm are held in the core, so any band edge, level or trapping that they would bring is left out. No run was made at a negative charge, since the search stops where PBEsol shows no level of the defect's own for more electrons, so such a state isn't ruled out."]}, "run_times": {"this_property": ["Our DFT code, r²SCAN single point, 2 runs (8 atoms): 10 s (36 k-points) and 22 s (144 k-points) on 4 vCPUs.", "Our DFT code, r²SCAN single point with band energies, 2 runs (8 atoms, 5×5×5 k-mesh): 15 s (bands at 3 k-points) and 41 s (bands at 80 k-points) on 4 vCPUs.", "Our DFT code, HSE06 single point with band energies (8 atoms, 75 k-points, bands at 1 k-point): 80 s on 16 vCPUs (AMD EPYC).", "Our DFT code, HSE06 single point (8 atoms, 75 k-points): 65 s on 16 vCPUs (AMD EPYC).", "Our DFT code, r²SCAN single point with band energies (8 atoms, 75 k-points, bands at 4 k-points): 7 s on 4 vCPUs (Intel Xeon 6975P-C).", "Our DFT code, r²SCAN DFPT permittivity and Born charges with their ground state (8 atoms, 32 k-points): 1.8 min on 16 vCPUs (AMD EPYC).", "Our DFT code, r²SCAN DFPT Γ-point phonons with their ground state (8 atoms, 32 k-points): 62 min on 4 vCPUs (Intel Xeon Platinum 8488C).", "pydefect, finite-size charge corrections, 15 runs: 2 to 4 s each on 4 vCPUs (AMD EPYC), summing to 38 s.", "Its runs, timed or not, include those on the perfect crystal, and the semilocal search for the defect's structures."]}}